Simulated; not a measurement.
{"formula": "ZrTi7N8", "space_group": "Fm-3m", "property": "phonon-limited electrical resistivity", "method": {"name": "Harmonic phonons and their coupling to the electrons by linear response in r²SCAN, without spin–orbit coupling, and then the Boltzmann equation, whose result our own script scales to the converged plasma energy", "program": "dft", "known_error": "In our tests it gave 0.35 to 1.6 times the measured resistivities of 37 compounds, and typically 0.85 times."}, "notes": ["The resistivity is the ordered model's. Scattering by disorder is left out, and can far outweigh the phonons', so the disordered alloy's may be many times higher.", "The mesh of phonons stands for a supercell 12 Å wide. The electrons' smearing of 0.4 eV, with which the phonons were calculated, can hide a weak charge-density wave.", "The wire is a square one along an edge of the cubic cell, whose walls scatter every electron diffusely. Wires in other directions may differ: in our two tests on cubic metals, they gave up to 7% more in NiAl, and about twice as much in ReO₃.", "In our tests on 20 superconductors, λ in r²SCAN was typically 1.5 times the value inferred from experiment."], "caution": "Some of these results are doubtful; see the notes after them.", "values": {"resistivity_300K_microohm_cm": 20, "resistivity_rise_300K_percent_per_K": 0.43, "resistivity_77K_microohm_cm": 1.7, "resistivity_of_8nm_wire_along_best_of_three_axes_300K_microohm_cm": 25, "current_weighted_mean_free_path_300K_nm": 3.4, "drude_lifetime_300K_fs": 4.6, "electronic_thermal_conductivity_by_wiedemann_franz_300K_W_per_m_K": 36, "plasma_energy_eV": 7.2, "root_mean_square_fermi_speed_1e6_m_per_s": 0.69, "states_of_both_spins_at_fermi_level_per_eV_per_atom": 0.41, "electron_phonon_coupling_lambda": 0.81, "transport_electron_phonon_coupling": 1.06, "phonon_energy_below_which_half_of_the_transport_coupling_lies_meV": 27, "phonon_energy_below_which_half_of_the_resistivity_at_77K_lies_meV": 22}, "structure": {"cell": {"a": 8.569}, "sites": [["Zr", "4a", 0, 0, 0], ["Ti", "4b", 0.5, 0.5, 0.5], ["Ti", "24d", 0, 0.25, 0.25], ["N", "8c", 0.25, 0.25, 0.25], ["N", "24e", 0.2561, 0, 0]], "relaxed_in": "r²SCAN", "starting_structure": "an ordered model of a disordered alloy, made by putting other elements into a structure from the Materials Project or the Crystallography Open Database and relaxing it with the learned potential PET-OMat"}, "ground_state": {"method": "r²SCAN", "program": "dft", "energy_above_hull_meV_per_atom": 33, "magnetic_order": "none"}, "notes_on_the_results": {"notes": ["In μΩ cm, the resistivity is 1207 times the transport coupling, λ_tr, over the square of the plasma energy in eV, times 0.86 for how fully 300 K excites the phonons, and times 0.97 for the rest: the current favours the states that scatter least, and the bands change within kT of the Fermi level. The rise with temperature and the value at 77 K are by Ziman's formula, which at 77 K lay 10 to 80% above the full Boltzmann equation in our tests.", "The mean free path isn't scaled to the converged plasma energy, and its convergence with the mesh for the Fermi surface wasn't checked. With an eighth of the points on the mesh for the Fermi surface, the resistivity comes out within 1%, and the wire's differs by 2%. The full mesh's density of states is within 3% of the converged one. The phonons' own mesh wasn't refined."]}, "run_times": {"this_property": ["r²SCAN single point, 2 runs (16 atoms): 6 s (4×4×4 k-mesh) and 8 s (8×8×8 k-mesh) on 4 vCPUs (AMD EPYC).", "r²SCAN relaxation (16 atoms, 6×6×6 k-mesh, 2 steps): 7 s on 4 vCPUs (AMD EPYC).", "r²SCAN DFPT electron–phonon coupling with its ground state, Boltzmann resistivity and Eliashberg equations (16 atoms, 6×6×6 k-mesh, 2×2×2 q-mesh, 14×14×14 fine k- and q-mesh): 57 min on 60 vCPUs (Intel Xeon).", "Together these used 57 vCPU-hours."]}}